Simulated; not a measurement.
{"formula": "BaLa2In2Se7", "space_group": "Pbam", "property": "relaxed structure and ground state", "method": {"name": "rVV10", "program": "VASP 6.6.1", "in_general": "The crystal is relaxed with density functional theory in VASP, a plane-wave PAW code, using rVV10, a nonlocal van der Waals functional, with spin. DFT starts from a learned potential's guess (PET-MAD or PET-OMat) where that lies near the starting structure, and from the starting structure too where the guess goes far. A few collinear magnetic orders are tried wherever a moment survives, and the relaxation keeps the starting symmetry unless such an order lowers it. All this is at 0 K, for perfectly ordered crystals, without zero-point energy, spin–orbit coupling or a Hubbard U. VASP gives the energies, forces and stresses, and our own optimiser moves the atoms and the cell, with the stress corrected for the finite cutoff."}, "structure": {"cell": {"a": 12.314, "b": 13.162, "c": 4.256}, "sites": [["Ba", "2a", 0, 0, 0], ["La", "4g", 0.1178, 0.3563, 0], ["In", "4h", 0.2144, 0.6212, 0.5], ["Se", "2d", 0, 0.5, 0.5], ["Se", "4g", 0.1411, 0.7199, 0], ["Se", "4h", 0.0771, 0.1941, 0.5], ["Se", "4h", 0.2102, 0.9337, 0.5]], "relaxed_in": "rVV10", "starting_structure": "a calculated one from the Open Quantum Materials Database", "before_relaxation": {"space_group": "Pbam", "cell": {"a": 12.231, "b": 13.044, "c": 4.237}, "sites": [["Ba", "2a", 0, 0, 0], ["La", "4g", 0.117, 0.3579, 0], ["In", "4h", 0.215, 0.6214, 0.5], ["Se", "2d", 0, 0.5, 0.5], ["Se", "4g", 0.1415, 0.7184, 0], ["Se", "4h", 0.0779, 0.1959, 0.5], ["Se", "4h", 0.2113, 0.9338, 0.5]]}}, "values": {"volume_Å3_per_atom": 28.74, "density_g_per_cm3": 5.77, "formation_energy_eV_per_atom": -1.448, "band_gap_eV": 0.58, "least_direct_gap_eV": 0.58, "magnetic_order": "none"}, "notes_on_the_results": {"notes": ["Relaxed BaLa₂In₂Se₇: space group Pbam, 24 atoms in the primitive cell, 28.74 Å³ per atom, 5.77 g/cm³", "Neighbours: Ba has 10 Se (8 at 3.46 and 2 at 4.08 Å). La has 8 Se at 3.06 to 3.47 Å. In has 5 Se (4 at 2.64 to 2.74 and 1 at 3.08 Å). Se1 has 2 In at 3.08 Å and 4 La at 3.20 Å. Se2 has 2 In at 2.65 Å (107° apart), 2 La at 3.34 and 3.47 Å and 1 Ba at 4.08 Å. Se3 and Se4 have 1 In at 2.64 to 2.74 Å, 2 La at 3.06 to 3.17 Å and 2 Ba at 3.46 Å.", "Formation energy: −1.448 eV per atom, from bcc Ba (space group Im-3m), double hcp La (space group P6_3/mmc), fcc In (space group Fm-3m, not its usual form) and trigonal Se (space group P3_121).", "Magnetism: no moments survive from a start with parallel spins.", "Band gap (rVV10): 0.58 eV, direct, at Γ."]}, "run_times": {"this_calculation": ["The learned potential PET-MAD, first guess at the structure, which DFT may not use (24 atoms): 11 s on 4 vCPUs (AMD EPYC).", "VASP, rVV10 single point, 2 runs (24 atoms): 1.9 min (6 k-points, spin-polarised, light settings) and 10 min (32 k-points) on 32 vCPUs.", "The learned potential PET-OMat, finite-difference Hessian to precondition DFT's relaxation (24 atoms): 10 s on 4 vCPUs (AMD EPYC).", "VASP, rVV10 relaxation (24 atoms, 20 k-points, 4 steps): 12 min on 32 vCPUs (AMD EPYC).", "VASP, rVV10 single point with band energies (24 atoms, 32 k-points, bands at 74 k-points): 27 min on 32 vCPUs (AMD EPYC).", "Together these used 27 vCPU-hours."]}}